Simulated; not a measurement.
{"formula": "NiIrSb6", "space_group": "C2/m", "property": "Mössbauer parameters", "of": {"nucleus": "121Sb"}, "method": {"name": "r²SCAN+rVV10", "program": "dft", "known_error": "In our tests its isomer shifts missed 16 measured ones by 0.5 mm/s on average, and its quadrupole couplings missed 83 measured ones of various elements, three of them Sb's, by 10% in the median."}, "notes": ["The parameters are for atoms at rest. Velocities are for the γ ray of 37.13 keV. The coupling is eQVzz, for the ground level's tabulated quadrupole moment Q of −543 mb (Stone, IAEA, INDC(NDS)-0833, 2021). A site's number counts its element's sites in the structure's order.", "The isomer shift is against InSb, from the density at the nucleus by a straight line that is fitted to the measured shifts of 16 sites. In our tests that line put InSb itself at +0.47 mm/s, and not at zero. How well it ranks similar crystals hasn't been tested.", "Spin–orbit coupling is left out, which can move the gradients at and beside Ir and Sb. In our tests it moved some heavy elements' by next to nothing, and Bi's in Bi₂Se₃ by over half.", "Where the asymmetry is near 1, the signs and Vzz's axis say little."], "caution": "Some of these results are doubtful; see the notes after them.", "structure": {"cell": {"a": 13.027, "b": 9.243, "c": 9.222, "beta": 134.91}, "sites": [["Ni", "4e", 0.25, 0.25, 0], ["Ir", "4f", 0.25, 0.25, 0.5], ["Sb", "4i", 0.1586, 0, 0.5072], ["Sb", "4i", 0.1636, 0, 0.8229], ["Sb", "8j", 0.0045, 0.3443, 0.6662], ["Sb", "8j", 0.156, 0.1618, 0.1519]], "relaxed_in": "r²SCAN+rVV10", "starting_structure": "a calculated one from the Alexandria database"}, "values": {"sites": {"Sb1": {"isomer_shift_mm_per_s": -0.11, "quadrupole_coupling_mm_per_s": 7.64, "Vzz_1e21_V_per_m2": 17.4, "asymmetry": 0.99}, "Sb2": {"isomer_shift_mm_per_s": -1.49, "quadrupole_coupling_mm_per_s": 3.25, "Vzz_1e21_V_per_m2": -7.42, "asymmetry": 0.96, "Vzz_axis": "along b"}, "Sb3": {"isomer_shift_mm_per_s": -0.78, "quadrupole_coupling_mm_per_s": 6.7, "Vzz_1e21_V_per_m2": -15.3, "asymmetry": 0.57, "Vzz_axis": "at 39° to its shortest bond (to Ni)"}, "Sb4": {"isomer_shift_mm_per_s": -0.81, "quadrupole_coupling_mm_per_s": 6.69, "Vzz_1e21_V_per_m2": -15.3, "asymmetry": 0.63, "Vzz_axis": "at 38° to its shortest bond (to Ni)"}}, "mean_isomer_shift_mm_per_s": -0.8}, "ground_state": {"method": "r²SCAN+rVV10", "program": "dft", "energy_above_hull_meV_per_atom": 36, "magnetic_order": "none"}, "notes_on_the_results": {"notes": ["At Sb1 the asymmetry is so near 1 that the quadrupole coupling and Vzz have no sign.", "By Löwdin's projections, Sb1's valence shell holds 1.68 s and 3.26 p electrons, of which the p orbital along the axis of Vzz holds 1.19 electrons, and the two across it 1.04 each on average; Sb3's valence shell holds 1.72 s and 3.29 p electrons, of which the p orbital along the axis of Vzz holds 1.19 electrons, and the two across it 1.05 each on average; Sb4's valence shell holds 1.72 s and 3.28 p electrons, of which the p orbital along the axis of Vzz holds 1.18 electrons, and the two across it 1.05 each on average. These counts move charge from anions to cations, so they compare only between sites with like neighbours, and to about 0.03 electron. In our tests an imbalance of under 0.2 electron followed the gradient poorly. In a few test crystals an s electron was worth about −19 mm/s of shift, and a p electron +1."]}, "run_times": {"this_property": ["r²SCAN+rVV10 single point with electric field gradients, 2 runs (16 atoms): 34 s (252 k-points) and 67 s (500 k-points) on 16 vCPUs (Intel Xeon).", "r²SCAN+rVV10 single point (16 atoms, 252 k-points): 65 s on 16 vCPUs (Intel Xeon).", "Together these used 44 vCPU-minutes."]}}